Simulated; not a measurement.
{"material": "amorphous P₀.₇Y₀.₃O₁.₆N₀.₄ on GaN", "family": "amorphous insulators on GaN and silicon carbide", "design": {"channel": "GaN", "host": "P", "guest": "Y", "share": 0.3, "nitrogen": 0.2}, "what": "one cell of amorphous P₀.₇Y₀.₃O₁.₆N₀.₄", "formula": "Y11N15O59P26", "method": "Quenched from the melt with the learned potential PET-MAD, which also gave the vibrations, and relaxed with its cell in r²SCAN (our DFT code). The gap with vibrations is from one snapshot, so its difference from the gap at rest is noisy. A gap is at Γ. It passes over one filled level for every 20 anions, and up to as many empty ones that are spread over fewer than ten atoms. The optical permittivity is from r²SCAN in VASP.", "check_against_measurements": {"summary": "Barriers for holes were compared with 18 photoemission values from three groups, mostly of simple oxides on GaN. A change of insulator within one group's values was 0.63 eV off, against 1.03 eV for predicting no change, but among the metal oxides alone it was hardly better than predicting no change. Barriers for electrons failed the same check (1.6 eV off, no better than no change), and oxynitrides, the interface's own dipole and the other properties are unchecked.", "properties": {"barrier for holes": {"bar": "missed, with an error in a change of 0.63 eV, where 0.5 was allowed and predicting no change gives 1.03", "least_change_taken_as_resolved": "0.65 eV"}}, "failed": {"barrier for electrons": "an error in a change of 1.63 eV, against a bar of 0.50 and 1.60 for predicting no change"}}, "known_limit": "Against 12 measured cases on GaN and SiC, ten of this method's conduction edges were within about 0.8 eV, as often high as low. MgO's was about 3 eV too low, and that of an oxide of Al and Ti 1.5 eV too high. So a change in the barrier for electrons between insulators was no better than predicting none.", "caveats": ["By our own rule, a cell is partly crystallised if its cations' strongest Bragg peak is over half a perfect crystal's. Glassy ones have 0.15 to 0.4 of it, and some lie between.", "The hybrid's gaps of these glasses can miss those of real films by about 2 eV either way. Silica's is 9.9 eV against a measured 8.9 (Afanas'ev and Stesmans, 2000), and MgO's barriers on GaN are 2.3 eV for holes and 0.1 for electrons, against a measured 1.2 and 2.8 (Supardan and colleagues, 2019)."], "quench_ps": 14.1, "partly_crystallised": false, "density_g_cm3": 3.024, "optical_permittivity_zz": 2.747, "gap_ev": {"r2scan": 4.846, "hse06": 5.959, "dielectric_dependent_pbe0": 7.799, "dielectric_dependent_pbe0_with_vibrations": 7.694}, "cations": {"P": {"anions_around": 3.923, "median_bond_angstrom": 1.57}, "Y": {"anions_around": 6.636, "median_bond_angstrom": 2.329}}, "largest_force_left_ev_angstrom": 0.047, "structure_from_learned_potential": {"lattice_angstrom": [[11.861, 0.0, 0.0], [0.0, 11.861, 0.0], [0.0, 0.0, 11.861]], "sites_fractional": [["Y", 0.4183, 0.422, 0.9464], ["O", 0.3781, 0.4064, 0.7666], ["O", 0.8231, 0.7124, 0.131], ["P", 0.8017, 0.1133, 0.2085], ["P", 0.9065, 0.3565, 0.3788], ["Y", 0.8672, 0.8071, 0.979], ["O", 0.0366, 0.7283, 0.9076], ["P", 0.3757, 0.7351, 0.1425], ["P", 0.5584, 0.266, 0.0618], ["O", 0.5362, 0.939, 0.9308], ["P", 0.7447, 0.6397, 0.201], ["O", 0.9564, 0.8942, 0.134], ["O", 0.1219, 0.0408, 0.5478], ["P", 0.8679, 0.1003, 0.9762], ["P", 0.3736, 0.9052, 0.3341], ["P", 0.3751, 0.5463, 0.5163], ["O", 0.9439, 0.831, 0.5829], ["O", 0.1601, 0.3697, 0.2658], ["P", 0.3067, 0.7844, 0.926], ["O", 0.003, 0.0776, 0.9742], ["O", 0.9874, 0.2679, 0.4213], ["O", 0.7897, 0.5202, 0.2152], ["N", 0.135, 0.5319, 0.9186], ["P", 0.8957, 0.8848, 0.6923], ["O", 0.9622, 0.9865, 0.7295], ["O", 0.7273, 0.0095, 0.2167], ["P", 0.2029, 0.1417, 0.5282], ["O", 0.2781, 0.8977, 0.4167], ["O", 0.7534, 0.555, 0.9696], ["N", 0.4927, 0.2299, 0.9444], ["O", 0.513, 0.1328, 0.5009], ["O", 0.3209, 0.0989, 0.5792], ["N", 0.2741, 0.449, 0.0701], ["O", 0.0836, 0.9583, 0.2983], ["Y", 0.643, 0.2147, 0.8127], ["Y", 0.5923, 0.0892, 0.3277], ["O", 0.8934, 0.3111, 0.7159], ["O", 0.4858, 0.7982, 0.0894], ["N", 0.0476, 0.2418, 0.8431], ["O", 0.471, 0.1256, 0.72], ["P", 0.9998, 0.6065, 0.426], ["O", 0.6308, 0.6221, 0.1273], ["O", 0.1602, 0.2349, 0.6034], ["N", 0.4089, 0.0259, 0.2891], ["Y", 0.0993, 0.8708, 0.4635], ["P", 0.9197, 0.2898, 0.84], ["O", 0.209, 0.1311, 0.9241], ["O", 0.0911, 0.2438, 0.0652], ["O", 0.9528, 0.3477, 0.2288], ["O", 0.5392, 0.5601, 0.9469], ["P", 0.1192, 0.6478, 0.8597], ["O", 0.7736, 0.9238, 0.6413], ["O", 0.8655, 0.8039, 0.7844], ["P", 0.3436, 0.1002, 0.1922], ["N", 0.8354, 0.182, 0.8721], ["O", 0.6961, 0.9957, 0.4687], ["Y", 0.3592, 0.4113, 0.2365], ["N", 0.0576, 0.5123, 0.1291], ["O", 0.8668, 0.0926, 0.5436], ["N", 0.2844, 0.7294, 0.0447], ["O", 0.904, 0.3886, 0.9197], ["N", 0.4923, 0.8574, 0.3853], ["O", 0.2855, 0.9056, 0.9024], ["P", 0.966, 0.9366, 0.2516], ["N", 0.4711, 0.4948, 0.5894], ["O", 0.9031, 0.8735, 0.3448], ["O", 0.5776, 0.3555, 0.7167], ["O", 0.3584, 0.2241, 0.2267], ["O", 0.5834, 0.1771, 0.1513], ["P", 0.7538, 0.0432, 0.5748], ["P", 0.1542, 0.6284, 0.6134], ["P", 0.6444, 0.6159, 0.9919], ["Y", 0.098, 0.1792, 0.2591], ["N", 0.3976, 0.675, 0.4791], ["O", 0.8819, 0.6356, 0.4603], ["P", 0.4627, 0.3918, 0.6724], ["Y", 0.384, 0.0725, 0.9063], ["O", 0.2387, 0.7092, 0.838], ["P", 0.0954, 0.1798, 0.9539], ["O", 0.7083, 0.6978, 0.3091], ["P", 0.1589, 0.4976, 0.0424], ["O", 0.0707, 0.6982, 0.3761], ["O", 0.7618, 0.2009, 0.2933], ["O", 0.4355, 0.7584, 0.8895], ["P", 0.4392, 0.158, 0.5995], ["O", 0.397, 0.0641, 0.0825], ["O", 0.1735, 0.7489, 0.5892], ["P", 0.0548, 0.4383, 0.2407], ["O", 0.3339, 0.8269, 0.2301], ["N", 0.6501, 0.7489, 0.9512], ["O", 0.2189, 0.0738, 0.1831], ["O", 0.8149, 0.9851, 0.9631], ["O", 0.2161, 0.169, 0.4057], ["O", 0.3989, 0.6269, 0.2011], ["O", 0.6725, 0.3085, 0.0032], ["Y", 0.8148, 0.3951, 0.0764], ["O", 0.3361, 0.4798, 0.4153], ["O", 0.4135, 0.2884, 0.5958], ["O", 0.2631, 0.5572, 0.6038], ["P", 0.5356, 0.8175, 0.9626], ["Y", 0.7792, 0.7939, 0.4534], ["P", 0.4996, 0.7525, 0.464], ["N", 0.4981, 0.3748, 0.1149], ["O", 0.6899, 0.116, 0.6564], ["O", 0.0978, 0.6106, 0.7318], ["O", 0.0643, 0.566, 0.5407], ["O", 0.9251, 0.0691, 0.2571], ["N", 0.0001, 0.4902, 0.3545], ["N", 0.8367, 0.1675, 0.0906], ["O", 0.6088, 0.7389, 0.5246], ["Y", 0.9978, 0.1592, 0.6578]]}, "structure_after_r2scan": {"lattice_angstrom": [[11.887, -0.289, 0.299], [-0.289, 11.461, 0.072], [0.299, 0.072, 11.856]], "sites_fractional": [["Y", 0.4212, 0.402, 0.9464], ["O", 0.3912, 0.3848, 0.7673], ["O", 0.8132, 0.7223, 0.1549], ["P", 0.8097, 0.1026, 0.2099], ["P", 0.9032, 0.357, 0.3997], ["Y", 0.8708, 0.7905, 0.9874], ["O", 0.0288, 0.6973, 0.922], ["P", 0.3536, 0.7438, 0.1433], ["P", 0.5703, 0.244, 0.0608], ["O", 0.5288, 0.9432, 0.9261], ["P", 0.7353, 0.6331, 0.2172], ["O", 0.9765, 0.8863, 0.1342], ["O", 0.1221, 0.0699, 0.5164], ["P", 0.876, 0.1045, 0.9785], ["P", 0.3614, 0.9147, 0.3315], ["P", 0.3687, 0.5509, 0.5212], ["O", 0.9431, 0.8273, 0.5887], ["O", 0.16, 0.3659, 0.2791], ["P", 0.2986, 0.7821, 0.9242], ["O", 0.0158, 0.1073, 0.9646], ["O", 0.9871, 0.2822, 0.4626], ["O", 0.7843, 0.513, 0.2235], ["N", 0.1346, 0.4993, 0.9132], ["P", 0.8948, 0.8899, 0.6941], ["O", 0.9612, 0.0024, 0.717], ["O", 0.7383, 0.9896, 0.2091], ["P", 0.2216, 0.163, 0.5347], ["O", 0.2744, 0.9124, 0.4267], ["O", 0.7631, 0.5816, 0.981], ["N", 0.5283, 0.2246, 0.9328], ["O", 0.5149, 0.1151, 0.4893], ["O", 0.3227, 0.0984, 0.5898], ["N", 0.2726, 0.431, 0.0658], ["O", 0.0896, 0.9615, 0.3008], ["Y", 0.6642, 0.2212, 0.7772], ["Y", 0.5932, 0.0611, 0.3164], ["O", 0.8588, 0.3112, 0.7126], ["O", 0.4696, 0.8093, 0.0956], ["N", 0.0358, 0.2626, 0.8088], ["O", 0.4868, 0.1235, 0.7086], ["P", 0.0018, 0.602, 0.4327], ["O", 0.6245, 0.6151, 0.1428], ["O", 0.1741, 0.2451, 0.6196], ["N", 0.3965, 0.0367, 0.2727], ["Y", 0.0945, 0.8712, 0.4705], ["P", 0.9058, 0.2978, 0.8306], ["O", 0.2153, 0.1684, 0.8862], ["O", 0.0976, 0.2998, 0.0121], ["O", 0.9546, 0.3181, 0.2611], ["O", 0.5479, 0.5408, 0.965], ["P", 0.1139, 0.6218, 0.8682], ["O", 0.7736, 0.9218, 0.6413], ["O", 0.8666, 0.8114, 0.7936], ["P", 0.3392, 0.1188, 0.1826], ["N", 0.8299, 0.1817, 0.878], ["O", 0.7035, 0.9762, 0.4585], ["Y", 0.3442, 0.4369, 0.237], ["N", 0.051, 0.4764, 0.125], ["O", 0.8852, 0.0714, 0.5148], ["N", 0.2648, 0.7454, 0.0497], ["O", 0.8934, 0.4009, 0.9071], ["N", 0.4836, 0.8733, 0.373], ["O", 0.2885, 0.9051, 0.8838], ["P", 0.9746, 0.9288, 0.2515], ["N", 0.4672, 0.5089, 0.5911], ["O", 0.9101, 0.8584, 0.3463], ["O", 0.5923, 0.37, 0.6967], ["O", 0.3976, 0.2467, 0.21], ["O", 0.5855, 0.1396, 0.1367], ["P", 0.7661, 0.0332, 0.5542], ["P", 0.1483, 0.623, 0.6197], ["P", 0.6438, 0.618, 0.0063], ["Y", 0.0935, 0.1656, 0.3301], ["N", 0.3874, 0.6845, 0.4761], ["O", 0.8844, 0.6266, 0.4731], ["P", 0.4735, 0.395, 0.6649], ["Y", 0.3909, 0.0762, 0.887], ["O", 0.2322, 0.6981, 0.8433], ["P", 0.0991, 0.2095, 0.9114], ["O", 0.6929, 0.678, 0.3309], ["P", 0.1492, 0.4359, 0.0297], ["O", 0.077, 0.6977, 0.3797], ["O", 0.7579, 0.1834, 0.2966], ["O", 0.4285, 0.7487, 0.8989], ["P", 0.4495, 0.1532, 0.5907], ["O", 0.3657, 0.0829, 0.0643], ["O", 0.1678, 0.7489, 0.5934], ["P", 0.0531, 0.4229, 0.2467], ["O", 0.3118, 0.8265, 0.2407], ["N", 0.6384, 0.7532, 0.9635], ["O", 0.215, 0.1359, 0.1994], ["O", 0.8388, 0.9784, 0.9729], ["O", 0.2564, 0.2094, 0.4188], ["O", 0.3763, 0.6293, 0.1971], ["O", 0.671, 0.3334, 0.0514], ["Y", 0.8343, 0.398, 0.0842], ["O", 0.3316, 0.4785, 0.4235], ["O", 0.4353, 0.2882, 0.5815], ["O", 0.2579, 0.555, 0.613], ["P", 0.5257, 0.8194, 0.9668], ["Y", 0.7775, 0.7799, 0.462], ["P", 0.4904, 0.7688, 0.4597], ["N", 0.4738, 0.3248, 0.132], ["O", 0.7092, 0.1247, 0.623], ["O", 0.0875, 0.5998, 0.7375], ["O", 0.0647, 0.5553, 0.5423], ["O", 0.9302, 0.0627, 0.2584], ["N", 0.9929, 0.4856, 0.356], ["N", 0.8476, 0.1707, 0.0947], ["O", 0.5936, 0.763, 0.5241], ["Y", 0.9908, 0.1804, 0.6333]]}, "run_times": ["r²SCAN and HSE06 on the channel's crystal in our DFT code (4 atoms): 11 s on 16 vCPUs (Intel Xeon).", "melt, quench and vibrations of the glass with PET-MAD, 6 runs (111 atoms): 2,135 to 3,174 s each on 4 vCPUs (AMD EPYC).", "r²SCAN relaxation of the glass in our DFT code, 4 runs (111 atoms): 310 to 670 s each on 16 vCPUs (AMD EPYC, Intel Xeon).", "levels of the glass in our DFT code, once with HSE06 and twice with dielectric-dependent PBE0, 4 runs (111 atoms): 219 to 534 s each on 16 vCPUs (AMD EPYC, Intel Xeon).", "r²SCAN relaxation of the glass in our DFT code, with no result, 2 runs: 648 to 773 s each on 16 vCPUs (AMD EPYC).", "melt and quench of the insulator on the channel with PET-MAD, 10 runs (296 atoms): 713 to 2,652 s each on 16 vCPUs (AMD EPYC, Intel Xeon).", "r²SCAN relaxation of the stack in our DFT code, 10 runs (386 atoms): 620 to 1,582 s each on 16 vCPUs (AMD EPYC, Intel Xeon)."]}